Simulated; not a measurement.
{"formula": "ScZrCoZn", "space_group": "F-43m", "property": "relaxed structure and formation energy", "method": {"name": "r²SCAN", "program": "dft", "known_error": "On magnetic metals in our tests, it missed measured formation enthalpies by 0.08 eV per atom and volumes by 2% on average. Its competing phases and elements may have used any of our builds. Put on one zero, their energies agreed within 0.13 meV per atom in nine of ten, but about one magnetic run in fifty ended in another state."}, "notes": ["A learned potential took the relaxation's first steps, and DFT finished it. No distortion of lower symmetry was looked for, except any that an order of spins or orbitals brings, so the crystal may be unstable against one.", "The hull is built from a list of measured and predicted phases of these elements, in the same method. Most of those were relaxed by a learned potential and then loosely by DFT, which in a few left the potential's cell as it was.", "In our tests the cohesive energies of 22 transition metals missed by 0.4 eV per atom on average, and a compound carries its elements' errors in proportion.", "The states at the Fermi level are averaged over about 0.1 eV.", "Our list of phases has no other structure of this formula, so none was compared.", "r²SCAN puts the magnetic metals Cr, Fe and Co too low in energy beside many of their compounds, so one that has been made can seem unstable, most of all where that element is among its competing phases. In our tests, the formation energies of CoSb, Co₂P, Zr₂Co, HfCo₂, FeGe, FeSi and Cr₃Si lay about 0.1 to 0.2 eV per atom above measured ones, but those of Pt's alloys with Cr or Fe (CrPt₃, FePt, FePt₃ and Fe₃Pt) lay about as far below.", "r²SCAN can give a metal moments that are too large, or that the real one lacks, and can choose the wrong order."], "structure": {"cell": {"a": 6.522}, "sites": [["Sc", "4a", 0, 0, 0], ["Zr", "4b", 0.5, 0.5, 0.5], ["Co", "4c", 0.25, 0.25, 0.25], ["Zn", "4d", 0.75, 0.75, 0.75]], "relaxed_in": "r²SCAN", "before_relaxation": {"source": "a calculated one from the Alexandria database", "space_group": "F-43m", "cell": {"a": 6.5}, "sites": [["Sc", "4a", 0, 0, 0], ["Zr", "4b", 0.5, 0.5, 0.5], ["Co", "4c", 0.25, 0.25, 0.25], ["Zn", "4d", 0.75, 0.75, 0.75]]}}, "values": {"formation_energy_eV_per_atom": -0.307, "energy_above_hull_meV_per_atom": 55, "cohesive_energy_eV_per_atom": 4.29, "band_gap_eV": 0.0, "states_at_fermi_level_per_eV_per_atom": 0.59, "unenhanced_sommerfeld_coefficient_mJ_per_K2_per_mol_of_atoms": 1.38, "density_g_per_cm3": 6.24, "volume_Å3_per_atom": 17.34, "magnetic_order": "ferromagnetic", "kind_of_order_is_decided_in_this_method": true, "net_moment_μB_per_formula_unit": 0.59, "dimensions_of_bonding": 3, "is_polar": false, "nearest_neighbours_Å": {"Sc–Co": 2.82, "Sc–Zn": 2.82, "Zr–Co": 2.82}, "neighbours": {"Sc": "4 Co at 2.82 Å, 4 Zn at 2.82 Å and 6 Zr at 3.26 Å", "Zr": "4 Co at 2.82 Å, 4 Zn at 2.82 Å and 6 Sc at 3.26 Å", "Co": "4 Sc at 2.82 Å, 4 Zr at 2.82 Å and 6 Zn at 3.26 Å", "Zn": "4 Sc at 2.82 Å, 4 Zr at 2.82 Å and 6 Co at 3.26 Å"}, "lowest_mixture_of_other_formulas": [{"formula": "ZrCo", "space_group": "Pm-3m", "share_of_atoms": 0.5, "formation_energy_eV_per_atom": -0.318, "structure_is_from": "the Materials Project"}, {"formula": "ScZn", "space_group": "Pm-3m", "share_of_atoms": 0.5, "formation_energy_eV_per_atom": -0.407, "structure_is_from": "the Materials Project"}], "energy_above_that_mixture_meV_per_atom": 55}, "notes_on_the_results": {"notes": ["The formation energy is relative to hcp Sc (ferromagnetic in r²SCAN, unlike the real metal; the moments lower that metal by about 40 meV per Sc atom), ω-Zr (lower in r²SCAN than its usual form), ferromagnetic fcc Co (lower in r²SCAN than its usual form) and hcp Zn."]}, "run_times": {"relaxation_and_ground_state": ["The learned potential PET-OMat, first guess at the structure, which DFT may not use (4 atoms): 8 s on 4 vCPUs (AMD EPYC).", "r²SCAN single point, 7 runs: from 5 s (4 atoms, 8×8×8 k-mesh, light settings) to 37 s (16 atoms, 128 k-points, spin-polarised, light settings) on 4 vCPUs (Intel Xeon), summing to 1.9 min.", "r²SCAN single point (8 atoms, 864 k-points, spin-polarised): 16 s on 16 vCPUs (Intel Xeon).", "r²SCAN relaxation (4 atoms, 8×8×8 k-mesh, spin-polarised, 4 steps): 14 s on 4 vCPUs (Intel Xeon).", "r²SCAN relaxation, 2 runs (spin-polarised): 18 s (4 atoms, 15×15×15 k-mesh, 4 steps) and 18 s (8 atoms, 256 k-points, 5 steps) on 16 vCPUs (Intel Xeon).", "r²SCAN single point with band energies (4 atoms, 15×15×15 k-mesh, bands at 108 k-points, spin-polarised): 38 s on 4 vCPUs (Intel Xeon).", "Together these used 25 vCPU-minutes."]}}